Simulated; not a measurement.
{"formula": "CaBi2S4", "space_group": "Pnma", "property": "electric field gradients and quadrupole couplings", "method": {"name": "r²SCAN+rVV10", "program": "dft", "known_error": "In our tests on 74 crystals, 83 quadrupole couplings of various elements lay typically 10% from the measured ones, and within 25% four times in five, though small ones can be far off."}, "notes": ["The gradients are for atoms at rest. Vzz is the tensor's principal value of largest size. A coupling is the size of eQVzz/h, for the isotope's tabulated quadrupole moment Q (Stone, IAEA, INDC(NDS)-0833, 2021, and for Bi arXiv:2503.19488). A site's number counts its element's sites in the structure's order. The gradients are calculated with harder PAW data than usual, which can change the gradients at elements other than Bi by about a tenth.", "Spin–orbit coupling is left out, which can move the gradients at and beside Bi. In our tests it moved some heavy elements' by next to nothing, and Bi's in Bi₂Se₃ by over half.", "The remaining notes are on the crystal's structure and ground state.", "Without spin–orbit coupling, the gap in r²SCAN+rVV10 of a compound of Pb, Bi or Po can be far wider than the real one, as it is in PbTe and Bi₂Te₃.", "With spin–orbit coupling a gap in r²SCAN+rVV10 is usually too narrow, so it needn't be nearer the real one than the gap without."], "caution": "Some of these results are doubtful; see the notes after them.", "values": {"sites": {"Ca": {"Vzz_1e21_V_per_m2": 0.88, "asymmetry": 0.6, "isotope": "43Ca", "quadrupole_coupling_size_MHz": 0.867, "highest_NQR_line_MHz": 0.179}, "Bi1": {"Vzz_1e21_V_per_m2": -14.6, "asymmetry": 0.25, "Vzz_axis": "towards a neighbouring S", "isotope": "209Bi", "quadrupole_coupling_size_MHz": 149, "highest_NQR_line_MHz": 24.7}, "Bi2": {"Vzz_1e21_V_per_m2": 4.16, "asymmetry": 0.87, "Vzz_axis": "at 47° to its shortest bond (to S)", "isotope": "209Bi", "quadrupole_coupling_size_MHz": 42.4, "highest_NQR_line_MHz": 6.62}, "S1": {"Vzz_1e21_V_per_m2": -8.34, "asymmetry": 0.1, "isotope": "33S", "quadrupole_coupling_size_MHz": 14.0, "highest_NQR_line_MHz": 7.01}, "S2": {"Vzz_1e21_V_per_m2": 4.37, "asymmetry": 0.59, "isotope": "33S", "quadrupole_coupling_size_MHz": 7.33, "highest_NQR_line_MHz": 3.87}, "S3": {"Vzz_1e21_V_per_m2": 2.54, "asymmetry": 0.5, "isotope": "33S", "quadrupole_coupling_size_MHz": 4.27, "highest_NQR_line_MHz": 2.22}, "S4": {"Vzz_1e21_V_per_m2": -4.25, "asymmetry": 0.45, "isotope": "33S", "quadrupole_coupling_size_MHz": 7.14, "highest_NQR_line_MHz": 3.69}}}, "structure": {"cell": {"a": 13.52, "b": 3.936, "c": 13.21}, "sites": [["Ca", "4c", 0.125, 0.25, 0.0944], ["Bi", "4c", 0.3491, 0.25, 0.311], ["Bi", "4c", 0.3919, 0.25, 0.9226], ["S", "4c", 0.0339, 0.25, 0.894], ["S", "4c", 0.2558, 0.25, 0.4889], ["S", "4c", 0.2949, 0.25, 0.7427], ["S", "4c", 0.4794, 0.25, 0.1283]], "relaxed_in": "r²SCAN+rVV10", "starting_structure": "a calculated one from the Alexandria database"}, "ground_state": {"method": "r²SCAN+rVV10", "program": "dft", "energy_above_hull_meV_per_atom": 23, "magnetic_order": "none"}, "notes_on_the_results": {"notes": ["By Löwdin's projections, Bi1's p orbital along the axis of Vzz holds 0.74 electrons, and the two across it 0.71 each on average; Bi2's p orbital along the axis of Vzz holds 0.71 electrons, and the two across it 0.72 each on average. These counts move charge from anions to cations, so they compare only between sites with like neighbours, and to about 0.03 electron. In our tests an imbalance of under 0.2 electron followed the gradient poorly.", "Where the asymmetry is near 1, Vzz's sign and axis say little."]}, "run_times": {"this_property": ["r²SCAN+rVV10 single point with electric field gradients (28 atoms, 56 k-points, 800 eV cutoff): 50 s on 16 vCPUs (AMD EPYC).", "r²SCAN+rVV10 single point (28 atoms, 56 k-points): 29 s on 16 vCPUs (AMD EPYC).", "Together these used 21 vCPU-minutes."]}}